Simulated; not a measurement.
{"formula": "CaZrTeO6", "space_group": "P312", "property": "effective masses", "method": {"name": "r²SCAN without spin–orbit coupling or phonons, as the bare bands' conductivity masses, averaged over each edge's carriers at 300 K", "program": "The DFT code and BoltzTraP2 26.3.1", "known_error": "We have no test on bands as narrow as its holes', whose masses depend strongly on the functional, and whose real carriers often hop as small polarons, while in our tests the electrons' masses of 12 semiconductors were 8% off HSE06's."}, "notes": ["A carrier's mass is the harmonic mean over directions.", "The distance to the next band is the least at one k-point, among the states within 0.1 eV of the edge.", "Coordinates of k are in the reciprocal axes of the conventional cell.", "The remaining notes are on the crystal's structure and ground state.", "The crystal lies 49 meV per atom above another structure of this formula, one from our own calculations in space group Pna2_1.", "The gap in r²SCAN is typically 20 to 30% too narrow, by our tests."], "values": {"electron_mass_mₑ": 0.6, "electron_masses_by_direction_mₑ": {"in the ab plane": 0.53, "along c": 0.83}, "electron_density_of_states_mass_mₑ": 0.59, "effective_density_of_conduction_states_at_300_K_per_cm3": 1.1e+19, "conduction_bottom_at": "Γ", "distance_to_the_next_conduction_band_eV": 2.44, "hole_mass_mₑ": 7.6, "hole_masses_by_direction_mₑ": {"in the ab plane": 7.4, "along c": 8.0}, "hole_density_of_states_mass_mₑ": 21, "effective_density_of_valence_states_at_300_K_per_cm3": 2.4e+21, "valence_top_at": "near k = (0.5, −0.04, 0.15)", "distance_to_the_next_valence_band_eV": 0.0}, "structure": {"cell": {"a": 5.371, "c": 4.937}, "sites": [["Ca", "1a", 0, 0, 0], ["Zr", "1d", "1/3", "2/3", 0.5], ["Te", "1f", "2/3", "1/3", 0.5], ["O", "6l", 0.3791, 0.024, 0.7173]], "relaxed_in": "r²SCAN", "starting_structure": "a calculated one, made by putting other elements into a structure from the Materials Project or the Crystallography Open Database and relaxing it with the learned potential PET-OMat"}, "ground_state": {"method": "r²SCAN", "program": "dft", "energy_above_hull_meV_per_atom": 49, "magnetic_order": "none"}, "run_times": {"this_property": ["r²SCAN single point with band energies, 3 runs (9 atoms, 96 k-points): from 6 s (bands at 1 k-point) to 11 s (bands at 60 k-points) on 4 vCPUs (AMD EPYC), summing to 25 s.", "r²SCAN single point with band energies, 3 runs (9 atoms, 96 k-points): from 9 s to 13 s (both of those: bands at 320 k-points) on 16 vCPUs (AMD EPYC), summing to 33 s.", "BoltzTraP2, band interpolation and Boltzmann transport (9 atoms, 5 bands, 381 irreducible k-points): 12 s on 4 vCPUs (AMD EPYC).", "Together these used 11 vCPU-minutes."]}}